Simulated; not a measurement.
{"stack": "SiO₂ on Si(001) (model 3)", "model": "The clean cell has 208 atoms and is 10.9 × 10.9 Å in the plane. It repeats 18 Å of Si and 12 Å of amorphous SiO₂, with no vacuum. In the plane the Si has r²SCAN's lattice constant (a = 5.444 Å). The film is one small, fully bonded network of about 2.2 g/cm³, which stands in for the glass. The channel's atoms with one, two and three bonds to O number 2, 5 and 2 at interface 1, and 2, 5 and 0 at interface 2. The cell is one of 48 networks that were annealed by switching bonds under a model of springs, with six H atoms on chosen sorts of site. The learned potential PET-MAD relaxed the lowest, and r²SCAN chose among eight for a low energy, a clean gap, a small field in the channel and a usual density. The cell was aged until 47 anneals and pushes with PET-MAD proposed nothing that r²SCAN put 0.01 eV lower. r²SCAN then relaxed its atoms and its period. A real interface has many local structures, and this is only one. The disorder of so small a cell leaves a built-in field of about 0.5 V/nm in the film, in HSE06, which shifts its levels with depth.", "method": "Plane-wave PAW DFT, with waves that fade out about a cutoff of 510 eV and end at 561, the one k-point (¼, ¼, ¼) and 0.01 eV of Gaussian smearing. The meta-GGA r²SCAN and the screened hybrid HSE06 each relaxed all the atoms, at a fixed lattice. A layer's band edges are calculated apart, in the same functional on a k-mesh, and lined up by the potential at its inner atoms. They are the bulk material's, and lack a thin layer's confinement, though a monolayer's are those of the lone sheet. A crystal's have r²SCAN's shift from spin–orbit coupling, which nothing else has, and a glass's lie in the tails of its bands. The edges of Si are its own crystal's, unstrained, over the whole zone and with r²SCAN's shift from spin–orbit coupling. The edges of amorphous SiO₂ are the mean highest filled and lowest empty levels of 6 bulk cells of about 110 atoms, less any on an atom that lacks a bond. They lie in its bands' tails, lack spin–orbit coupling, and in HSE06 scatter by 0.03 and 0.02 eV. Learned potentials quenched those cells, which were picked from more for a low energy and a wide gap, and DFT relaxed them.", "known_errors": "Against 36 measured valence offsets at insulators, HSE06 was 0.73 eV off on average (36% of their size), mostly too low. That missed our marks, but beat predicting no change between like cases. Against 21 measured barriers for electrons, counted from either edge of the channel, HSE06 was 0.62 eV off on average (19% of their size). That missed our marks, but beat predicting no change between like cases. Laboratories differ by over 1 eV on several of these pairs, and many samples have an interlayer that these stacks lack. This stack's HSE06 barrier for holes from Si into amorphous SiO₂, as a mean over its interfaces, is 0.69 eV (15%) under the median of 4 laboratories' measurements. This stack's HSE06 barrier for electrons from the valence edge of Si into amorphous SiO₂, as a mean over its interfaces, is 0.55 eV (13%) under the median of 2 laboratories' measurements. So small an interface with a glass has a dipole of its own: over the unstrained models of SiO₂ on Si(001), HSE06's barrier for holes runs from 3.4 to 4.1 eV, a range of 18%. G₀W₀'s edges aren't shown to be better than the hybrids'. It has no vertex terms or vibrations, its gap of Si is 1.41 eV, or 26% over the 1.12 measured at room temperature, and a start from r²SCAN made seven crystals' gaps 6 to 15% narrower.", "band_offsets": [{"at": "interface 1, Si(001) under SiO₂", "from": "Si", "into": "amorphous SiO₂", "barrier for holes, eV": {"HSE06": 3.43, "HISS": 3.93, "TASK": 3.24, "r²SCAN": 2.85}, "barrier for electrons, eV": {"HSE06": 2.92, "HISS": 3.21, "TASK": 4.25, "r²SCAN": 2.76}}, {"at": "interface 2, Si(001) under SiO₂", "from": "Si", "into": "amorphous SiO₂", "barrier for holes, eV": {"HSE06": 4.15, "HISS": 4.64, "TASK": 3.91, "r²SCAN": 3.55}, "barrier for electrons, eV": {"HSE06": 2.2, "HISS": 2.49, "TASK": 3.59, "r²SCAN": 2.06}}], "layers": [{"material": "Si", "heights_angstrom": [0.0, 17.8], "bulk_gap_eV": {"HSE06": 1.13, "HISS": 1.41, "TASK": 1.0, "r²SCAN": 0.76}, "the edges' shifts by G₀W₀ from HSE06, in the bulk crystal, eV": {"valence": -0.55, "conduction": -0.27}, "HSE06's slope of an electron's energy along z, eV/nm, by a fit that is drawn towards zero where the sites scatter": 0.02}, {"material": "amorphous SiO₂", "heights_angstrom": [17.8, 30.0], "bulk_gap_eV": {"HSE06": 7.47, "HISS": 8.54, "TASK": 8.5, "r²SCAN": 6.36}, "HSE06's slope of an electron's energy along z, eV/nm, by a fit that is drawn towards zero where the sites scatter": -0.62}], "this_cell's_own_gap_at_its_k_point_eV": {"HSE06": 1.69, "HISS": 2.0, "TASK": 1.58, "r²SCAN": 1.29}, "structure_in_HSE06": {"lattice_angstrom": [[10.889, 0.0, 0.0], [0.0, 10.889, 0.0], [0.536, 0.161, 30.015]], "symbols": ["Si", "Si", "Si", "Si", "Si", "Si", "Si", "Si", "Si", "Si", "Si", "Si", "Si", "Si", "Si", "Si", "Si", "Si", "Si", "Si", "Si", "Si", "Si", "Si", "Si", "Si", "Si", "Si", "Si", "Si", "Si", "Si", "Si", "Si", "Si", "Si", "Si", "Si", "Si", "Si", "Si", "Si", "Si", "Si", "Si", "Si", "Si", "Si", "Si", "Si", "Si", "Si", "Si", "Si", "Si", "Si", "Si", "Si", "Si", "Si", "Si", "Si", "Si", "Si", "Si", "Si", "Si", "Si", "Si", "Si", "Si", "Si", "Si", "Si", "Si", "Si", "Si", "Si", "Si", "Si", "Si", "Si", "Si", "Si", "Si", "Si", "Si", "Si", "Si", "Si", "Si", "Si", "Si", "Si", "Si", "Si", "Si", "Si", "Si", "Si", "Si", "Si", "Si", "Si", "Si", "H", "O", "O", "H", "H", "H", "Si", "H", "O", "H", "Si", "Si", "Si", "Si", "Si", "Si", "Si", "Si", "Si", "Si", "Si", "Si", "Si", "Si", "Si", "Si", "Si", "Si", "Si", "Si", "Si", "Si", "Si", "Si", "Si", "Si", "Si", "O", "O", "O", "O", "O", "O", "O", "O", "O", "O", "O", "O", "O", "O", "O", "O", "O", "O", "O", "O", "O", "O", "O", "O", "O", "O", "O", "O", "O", "O", "O", "O", "O", "O", "O", "O", "O", "O", "O", "O", "O", "O", "O", "O", "O", "O", "O", "O", "O", "O", "O", "O", "O", "O", "O", "O", "O", "O", "O", "O", "O", "O", "O", "O", "O", "O"], "positions_angstrom": [[1.3, 1.28, 0.73], [4.41, 4.11, 0.64], [1.67, 7.09, 0.63], [3.94, 9.31, 0.65], [7.25, 1.56, 0.79], [9.44, 3.77, 0.86], [7.47, 7.38, 0.8], [9.16, 9.1, 0.77], [0.05, 2.61, 2.19], [2.83, 0.02, 1.99], [0.1, 8.2, 1.99], [2.83, 5.41, 1.87], [5.68, 2.77, 2.07], [8.31, 10.84, 2.11], [5.59, 8.21, 1.96], [8.33, 5.51, 2.0], [1.5, 4.08, 3.33], [4.23, 1.38, 3.34], [1.46, 9.56, 3.37], [4.23, 6.76, 3.28], [6.98, 4.16, 3.41], [9.64, 1.26, 3.53], [6.85, 9.56, 3.42], [9.72, 6.79, 3.39], [0.15, 10.84, 4.83], [2.86, 2.73, 4.7], [0.17, 5.43, 4.75], [2.86, 8.15, 4.65], [5.54, 0.04, 4.77], [8.3, 2.73, 4.77], [5.56, 5.47, 4.74], [8.29, 8.16, 4.7], [1.51, 1.37, 6.1], [4.21, 4.09, 6.08], [1.53, 6.81, 6.08], [4.18, 9.52, 6.07], [6.92, 1.39, 6.12], [9.69, 4.07, 6.1], [6.93, 6.82, 6.09], [9.63, 9.49, 6.12], [0.14, 2.71, 7.47], [2.84, 10.88, 7.44], [11.02, 8.14, 7.44], [2.87, 5.45, 7.45], [5.57, 2.75, 7.46], [8.29, 10.9, 7.45], [5.56, 8.18, 7.44], [8.3, 5.44, 7.43], [1.51, 4.08, 8.81], [4.2, 1.37, 8.78], [1.47, 9.52, 8.8], [4.22, 6.82, 8.82], [6.95, 4.09, 8.81], [9.65, 1.36, 8.83], [6.91, 9.55, 8.81], [9.67, 6.78, 8.79], [11.02, 10.87, 10.17], [2.87, 2.73, 10.16], [11.03, 5.42, 10.15], [2.84, 8.18, 10.17], [5.55, 10.93, 10.15], [8.29, 2.73, 10.19], [5.6, 5.45, 10.17], [8.29, 8.15, 10.11], [1.52, 1.35, 11.51], [4.24, 4.09, 11.53], [1.5, 6.77, 11.51], [4.19, 9.59, 11.51], [6.88, 1.4, 11.54], [9.67, 4.09, 11.54], [6.96, 6.81, 11.52], [9.62, 9.49, 11.48], [11.06, 2.71, 12.84], [2.85, 10.92, 12.94], [10.96, 8.09, 12.82], [2.91, 5.45, 12.88], [5.56, 2.77, 12.98], [8.21, 10.84, 12.8], [5.57, 8.22, 12.8], [8.32, 5.45, 12.91], [1.56, 4.05, 14.21], [4.2, 1.41, 14.37], [1.43, 9.44, 14.12], [4.28, 6.89, 14.19], [6.96, 4.16, 14.33], [9.6, 1.31, 14.05], [6.88, 9.52, 14.24], [9.65, 6.79, 14.31], [10.87, 10.75, 15.37], [3.03, 2.97, 15.74], [11.1, 5.39, 15.56], [2.81, 8.17, 15.51], [5.58, 10.9, 15.66], [8.37, 2.68, 15.5], [5.76, 5.76, 15.64], [8.24, 8.18, 15.63], [0.81, 2.01, 17.23], [4.21, 4.63, 16.85], [1.78, 6.56, 16.87], [4.0, 9.63, 16.88], [7.26, 1.15, 16.9], [10.1, 3.65, 16.75], [6.9, 7.13, 17.25], [9.39, 9.75, 16.88], [5.37, 8.54, 18.38], [3.09, 10.56, 17.59], [1.04, 0.87, 16.11], [2.32, 2.61, 17.23], [9.69, 4.05, 18.11], [7.18, 7.13, -0.63], [1.85, 2.22, -0.24], [2.15, 9.44, 26.44], [2.85, 10.6, 25.89], [1.54, 2.81, 23.09], [1.97, 3.24, 23.84], [8.98, 5.19, 27.0], [4.57, 7.67, 21.13], [8.6, 7.21, 24.7], [3.92, 5.11, 24.66], [6.16, 0.22, 28.51], [0.67, 8.07, 23.95], [8.59, 0.24, 21.62], [6.3, 3.41, 18.86], [1.78, 3.34, 21.59], [7.98, 6.02, 19.13], [2.34, 6.07, 22.33], [4.71, 2.33, 21.22], [6.03, 5.44, 28.11], [11.03, 10.76, 28.58], [4.55, 7.64, 26.44], [10.61, 7.68, 18.93], [6.2, 3.48, 23.59], [4.58, 2.81, 28.03], [10.93, 9.43, 21.37], [5.65, 10.4, 20.71], [10.16, 2.23, 26.65], [7.02, 6.1, 22.17], [10.91, 1.24, 20.14], [0.58, 5.52, 28.58], [6.88, 9.55, 25.94], [8.09, 1.2, 24.51], [2.04, 3.56, 26.63], [5.44, 8.82, 25.75], [8.34, 10.91, 17.41], [0.78, 9.16, 22.77], [10.2, 6.02, 27.71], [1.35, 6.71, 23.43], [2.74, 4.21, 25.33], [8.74, 0.92, 23.07], [9.32, 1.44, 25.53], [3.24, 8.38, 27.06], [7.54, 4.45, 18.9], [7.74, 6.94, 23.36], [0.97, 0.35, 29.88], [7.22, 0.92, 29.51], [10.9, 4.45, 29.64], [3.25, 2.95, 21.02], [5.22, 2.5, 22.75], [7.95, 8.36, 25.66], [1.39, 6.71, 29.32], [5.11, 10.18, 29.33], [0.76, 2.68, 26.18], [7.18, 10.8, 24.95], [4.07, 6.55, 25.34], [9.36, 3.61, 26.99], [1.59, 4.95, 21.43], [5.39, 6.82, 27.55], [3.48, 5.25, 23.13], [7.04, 10.88, 21.36], [6.93, 10.17, 27.44], [6.75, 2.01, 18.19], [4.66, 0.78, 20.75], [9.32, 1.18, 20.52], [5.98, 9.82, 19.23], [5.78, 5.35, 29.72], [10.03, 7.75, 24.27], [0.66, 2.6, 20.71], [3.14, 2.62, 27.34], [9.35, 9.7, 21.62], [5.32, 4.32, 24.67], [5.32, 4.14, 27.44], [7.21, 2.55, 24.43], [3.05, 7.25, 21.48], [8.86, 2.87, 30.29], [9.93, 9.74, 29.21], [7.61, 5.37, 27.83], [4.41, 3.12, 29.61], [5.83, 3.12, 20.36], [10.35, 1.17, 27.87], [1.05, 7.2, 18.17], [9.55, 6.44, 18.94], [0.69, 10.77, 20.73], [6.97, 4.55, 22.64], [8.74, 5.82, 25.53], [1.37, 8.65, 25.27], [9.98, 8.99, 18.2], [11.18, 1.26, 18.56], [5.53, 6.7, 21.98], [1.09, 9.95, 27.56], [4.77, 7.52, 19.53], [7.72, 6.3, 20.72], [5.38, 1.43, 27.77], [5.01, 4.01, 18.12], [11.04, 8.13, 20.42], [3.36, 8.34, 30.19], [4.91, 9.2, 21.53], [1.63, 4.76, 27.62], [3.0, 5.61, 17.4]]}, "run_times": ["r²SCAN relaxation (208 atoms): 37 s on 16 vCPUs (AMD EPYC).", "r²SCAN single point with a search for lower states in the DFT code (208 atoms): 67 s on 16 vCPUs (AMD EPYC).", "HSE06 relaxation (208 atoms): 17 s on one H200.", "HSE06 single point with a search for lower states in the DFT code (208 atoms): 27 s on one H200.", "HISS single point with a search for lower states in the DFT code (208 atoms): 50 s on one H200.", "TASK single point with a search for lower states in the DFT code (208 atoms): 72 s on 16 vCPUs (AMD EPYC)."]}